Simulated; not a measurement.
{"formula": "Y5GaBi2", "space_group": "Pnma", "property": "relaxed structure and formation energy", "method": {"name": "r²SCAN+rVV10", "program": "our DFT code", "known_error": "On compounds with a large volume per atom in our tests, it missed measured formation enthalpies by 0.06 eV per atom and volumes by 1.7% on average. Its competing phases and elements may have used any of our builds. Put on one zero, their energies agreed within 0.13 meV per atom in nine of ten, but about one magnetic run in fifty ended in another state."}, "notes": ["A learned potential took the relaxation's first steps, and DFT finished it. No distortion of lower symmetry was looked for, except any that an order of spins or orbitals brings, so the crystal may be unstable against one.", "The values with spin–orbit coupling rest on a further run, with no atom moved and the spins started along c. All the others leave it out. In our tests on six compounds, our DFT code and VASP differed by 0.01 eV per atom on average in the coupling's effect on the formation energy.", "The hull is built from a list of measured and predicted phases of these elements, in the same method. Most of those were relaxed by a learned potential and then loosely by DFT, which in a few left the potential's cell as it was.", "In our tests the cohesive energies of 22 transition metals missed by 0.4 eV per atom on average, and a compound carries its elements' errors in proportion.", "Without spin–orbit coupling, which lowers free atoms of Tl, Pb, Bi and Po, the cohesive energy is too high.", "The states at the Fermi level are averaged over about 0.1 eV.", "A label such as Y1 counts that element's sites, in the structure's order.", "Our list of phases has no other structure of this formula, so none was compared."], "caution": "Some of these results are doubtful; see the notes after them.", "structure": {"cell": {"a": 12.06, "b": 9.227, "c": 8.114}, "sites": [["Y", "4c", 0.0002, 0.25, 0.0372], ["Y", "4c", 0.2153, 0.25, 0.3315], ["Y", "4c", 0.2982, 0.25, 0.8596], ["Y", "8d", 0.0658, 0.0508, 0.6802], ["Ga", "4c", 0.479, 0.25, 0.094], ["Bi", "8d", 0.1732, 0.5082, 0.0658]], "relaxed_in": "r²SCAN+rVV10", "before_relaxation": {"source": "a guess, made by putting other elements into another crystal's structure, and relaxing or resizing it with learned potentials", "space_group": "Pnma", "cell": {"a": 12.084, "b": 9.273, "c": 8.153}, "sites": [["Y", "4c", 0.0028, 0.25, 0.033], ["Y", "4c", 0.219, 0.25, 0.3296], ["Y", "4c", 0.2963, 0.25, 0.8573], ["Y", "8d", 0.0635, 0.0548, 0.6792], ["Ga", "4c", 0.4767, 0.25, 0.0985], ["Bi", "8d", 0.1739, 0.5079, 0.0656]]}}, "values": {"formation_energy_eV_per_atom": -0.833, "energy_above_hull_meV_per_atom": 0, "cohesive_energy_eV_per_atom": 4.56, "band_gap_eV": 0.0, "states_at_fermi_level_per_eV_per_atom": 0.43, "unenhanced_sommerfeld_coefficient_mJ_per_K2_per_mol_of_atoms": 1.01, "density_g_per_cm3": 6.86, "volume_Å3_per_atom": 28.21, "magnetic_order": "ferromagnetic", "kind_of_order_is_decided_in_this_method": false, "net_moment_μB_per_formula_unit": 1.89, "formation_energy_with_spin_orbit_eV_per_atom": -0.815, "band_gap_with_spin_orbit_eV": 0.0, "states_at_fermi_level_with_spin_orbit_per_eV_per_atom": 0.44, "dimensions_of_bonding": 3, "is_polar": false, "nearest_neighbours_Å": {"Y–Ga": 2.89, "Y–Bi": 3.17}, "neighbours": {"Y1": "1 Ga at 3.00 Å, 4 Bi (2 at 3.17 and 2 at 3.18 Å) and 7 Y at 3.52 to 3.87 Å", "Y2": "2 Ga at 2.91 and 3.72 Å, 4 Bi (2 at 3.22 and 2 at 3.25 Å) and 2 Y at 3.53 and 3.60 Å", "Y3": "1 Ga at 2.89 Å, 4 Bi at 3.28 Å and 7 Y at 3.65 to 4.04 Å", "Y4": "2 Ga at 2.91 and 3.07 Å, 3 Bi (1 at 3.31, 1 at 3.43 and 1 at 3.56 Å) and 7 Y at 3.46 to 3.83 Å", "Ga": "8 Y (7 at 2.89 to 3.07 and 1 at 3.72 Å) [distorted triangular dodecahedron]", "Bi": "9 Y at 3.17 to 3.56 Å"}, "lowest_mixture_of_other_formulas": [{"formula": "Y5Bi3", "space_group": "Pnma", "share_of_atoms": 0.5, "formation_energy_eV_per_atom": -0.889, "structure_is_from": "the Materials Project"}, {"formula": "Y5Ga2Bi", "space_group": "I4/mcm", "share_of_atoms": 0.5, "formation_energy_eV_per_atom": -0.722, "structure_is_from": "Alexandria"}], "energy_above_that_mixture_meV_per_atom": -28}, "notes_on_the_results": {"notes": ["A rougher run with slight opposed spins ended close enough in energy to parallel spins that those may not be the lowest, so the kind of order isn't decided.", "The formation energy is relative to hcp Y (ferromagnetic in r²SCAN+rVV10, unlike the real metal; the moments lower that metal by about 40 meV per Y atom), α-Ga and rhombohedral Bi.", "The relaxed crystal is itself among the listed phases, one built by analogy with a form of Ce₅GeBi₂.", "DFT often gives a metal weak moments that the real one lacks, so this one's may not be real."]}, "run_times": {"relaxation_and_ground_state": ["The learned potential PET-MAD, first guess at the structure, which DFT may not use (32 atoms): 12 s on 4 vCPUs (Intel Xeon).", "Our DFT code, r²SCAN+rVV10 single point, 16 runs: from 11 s (32 atoms, 36 k-points, light settings) to 3.9 min (64 atoms, 3×3×3 k-mesh, spin-polarised, light settings) on 16 vCPUs, summing to 20 min.", "Our DFT code, r²SCAN+rVV10 relaxation, 2 runs (32 atoms, 54 k-points, 6 steps): 54 s and 2.2 min (spin-polarised) on 16 vCPUs (Intel Xeon).", "Our DFT code, r²SCAN+rVV10 single point with band energies (32 atoms, 96 k-points, bands at 72 k-points, spin-polarised): 1.8 min on 16 vCPUs (AMD EPYC).", "Our DFT code, r²SCAN+rVV10 single point with density of states (32 atoms, 24 k-points, 192-point k-mesh for the density of states, spin-polarised): 70 s on 16 vCPUs (Intel Xeon).", "Our DFT code, r²SCAN+rVV10+SOC single point with density of states (32 atoms, 24 k-points, 192-point k-mesh for the density of states): 6.3 min on 16 vCPUs (Intel Xeon).", "Together these used 8.7 vCPU-hours."]}}